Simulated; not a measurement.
{"formula": "K2Ge3As3", "space_group": "Pnnm", "property": "band gap", "method": {"name": "HSE06, without phonons or spin–orbit coupling, but for the values that name the coupling", "program": "dft", "known_error": "In our tests on 150 semiconductors to which it gave 1 to 4 eV, HSE06 missed the measured gap by 0.3 eV on average, and was up to about 1 eV too narrow in ionic ones."}, "notes": ["HSE06's band edges were sought on its k-mesh, at points where the ground state's bands lie at or near their edges, and where its own levels pointed to a narrower gap. So a place that symmetry doesn't fix is usually taken from those bands, and is only rough.", "Coordinates of k are in the reciprocal axes of the conventional cell."], "structure": {"cell": {"a": 13.961, "b": 16.365, "c": 3.786}, "sites": [["K", "4g", 0.0933, 0.098, 0], ["K", "4g", 0.375, 0.2172, 0], ["Ge", "4g", 0.0796, 0.4686, 0], ["Ge", "4g", 0.2157, 0.8994, 0], ["Ge", "4g", 0.3236, 0.7764, 0], ["As", "4g", 0.0711, 0.3176, 0], ["As", "4g", 0.3268, 0.0179, 0], ["As", "4g", 0.3906, 0.4193, 0]], "relaxed_in": "r²SCAN+rVV10", "starting_structure": "a measured one from the Crystallography Open Database"}, "values": {"band_gap_eV": 1.81, "gap_type": "indirect", "valence_top_at": "near k = (0.33, 0, 0.06)", "conduction_bottom_at": "near k = (0, 0, 0.45)", "least_direct_gap_eV": 1.84, "least_direct_gap_at": "near k = (0.33, 0, 0)", "band_gap_with_spin_orbit_eV": 1.8}, "ground_state": {"method": "r²SCAN+rVV10", "program": "dft", "energy_above_hull_meV_per_atom": 0, "band_gap_eV": 1.43, "magnetic_order": "none"}, "notes_on_the_results": {"notes": ["The gap with spin–orbit coupling is HSE06's, less the 0.01 eV that the coupling takes from the gap in r²SCAN on this structure."]}, "run_times": {"this_property": ["HSE06 single point with band energies (32 atoms, 10 k-points, bands at 10 k-points): 67 s on 32 vCPUs (AMD EPYC).", "r²SCAN single point (32 atoms, 12 k-points): 18 s on 4 vCPUs (AMD EPYC).", "r²SCAN single point (32 atoms, 60 k-points): 14 s on 16 vCPUs (AMD EPYC).", "r²SCAN single point with band energies, 3 runs (32 atoms, 12 k-points): from 16 s (bands at 12 k-points) to 70 s (bands at 82 k-points) on 16 vCPUs (AMD EPYC), summing to 2.2 min.", "r²SCAN+SOC single point with band energies (32 atoms, 12 k-points, with a search for the band edges over many further k-points): 84 s on 16 vCPUs (AMD EPYC).", "Together these used 98 vCPU-minutes.", "Of these, the runs added for a study of the band edges with spin–orbit coupling (methods run: r²SCAN, r²SCAN+SOC) used 62 vCPU-minutes.", "A calculation may also rest on runs that weren't added for it."]}}